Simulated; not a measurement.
{"formula": "RbH2PO4·H2O", "space_group": "P2_1/c", "property": "large polarons", "method": {"name": "r²SCAN, by Fröhlich's model and Feynman's solution of it, from the band masses, the Born charges and the vibrations at Γ", "program": "dft", "known_error": "In our tests on six simple semiconductors and halides, the electrons' coupling lay within 20% of the value that follows from measurements in five (listed by Devreese, arXiv:cond-mat/0004497) and was half of it in CuCl (whose measured phonon we took from memory), and holes, edges of d or f bands and compounds of Pb, Bi or Po weren't tested."}, "notes": ["Masses are in electron masses, at the polar phonons' energy from each band edge, and α is the Fröhlich coupling. The model leaves out short-range forces, which can trap a carrier whatever its α.", "Here k is in the reciprocal vectors of the cell that is given.", "The remaining notes are on the crystal's structure and ground state.", "The gap in r²SCAN is typically 20 to 30% too narrow, by our tests."], "caution": "Some of these results are doubtful; see the notes after them.", "values": {"electron_frohlich_coupling": 3.89, "electron_polaron_binding_meV": 183, "electron_polaron_mass_m_e": 1.2, "hole_frohlich_coupling": 23.2, "hole_polaron_binding_meV": null, "hole_polaron_mass_m_e": null, "mean_longitudinal_polar_phonon_meV": 45}, "structure": {"cell": {"a": 7.151, "b": 7.762, "c": 9.453, "beta": 104.15}, "sites": [["Rb", "4e", 0.1779, 0.2232, 0.0396], ["H", "4e", 0.0642, 0.5162, 0.2148], ["H", "4e", 0.1214, 0.5862, 0.7765], ["H", "4e", 0.3606, 0.6798, 0.4452], ["H", "4e", 0.4261, 0.5061, 0.8305], ["P", "4e", 0.3667, 0.7091, 0.1536], ["O", "4e", 0.0062, 0.5329, 0.7175], ["O", "4e", 0.2035, 0.5855, 0.1018], ["O", "4e", 0.3585, 0.6352, 0.5441], ["O", "4e", 0.3786, 0.7083, 0.8018], ["O", "4e", 0.432, 0.1219, 0.3449]], "relaxed_in": "r²SCAN", "starting_structure": "a calculated one from the Materials Project"}, "ground_state": {"method": "r²SCAN", "program": "dft", "energy_above_hull_meV_per_atom": 5, "magnetic_order": "none"}, "notes_on_the_results": {"notes": ["ε∞ is 2.23 and ε₀ is 5.65, and 1/ε∞ − 1/ε₀, as a mean over directions, is 0.268. The longitudinal polar modes that screen most lie between 10 and 162 meV. One mean stands for them only roughly.", "Electrons, at Γ: the conductivity mass is 0.50, and α uses ⟨√m⟩² = 0.50. Summed over the polar modes, α is 3.89, and with a mean phonon of 45 meV the length √(ħ/2mω) is 13.0 Å. The polaron is bound by 183 meV, and its mass is 1.2.", "Holes, at the zone-boundary point k = (0.5, 0, 0): the conductivity mass is 16, and α uses ⟨√m⟩² = 19. Summed over the polar modes, α is 23.24, and with a mean phonon of 45 meV the length √(ħ/2mω) is 2.1 Å. The polaron is bound by 2710 meV, and its mass is 160000. With the band's anisotropy, the coupling is taken to add to the polaron's mass as α = 26.99 would in a round band. By direction and band, the masses run from about 8.5 to 34 or more, so one mass stands for them only roughly. The polaron's binding and mass count as no value, since so strongly coupled a carrier may well trap itself and hop, which a large polaron's model doesn't describe."]}, "run_times": {"this_property": ["r²SCAN DFPT Γ-point phonons, permittivity and Born charges with their ground state (44 atoms, 24 k-points, further k-points of its own for the field's response): 72 s on 16 vCPUs (AMD EPYC).", "r²SCAN single point with band energies, 2 runs (44 atoms, 24 k-points, bands at 105 k-points): 22 to 36 s each on 16 vCPUs.", "Together these used 35 vCPU-minutes."]}}